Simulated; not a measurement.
{"material": "amorphous C₄₄Si₃₆H₂₀ at 2.317 g/cm³", "family": "covalent amorphous films", "design": {"base": "C", "second": "Si", "second_percent": 36, "third": "H", "third_percent": 20, "fourth": null, "fourth_percent": 0, "packing": 94}, "nominal_atomic_percent": {"C": 44.0, "H": 20.0, "Si": 36.0}, "method": "One cell of this glass, which learned potentials quenched from the melt and DFT then relaxed. One cell's values scatter about the glass's. Springs hindered gas molecules from forming while it was hot, and where there is Si they also hinder any O from bonding to C or H. The density is an input. So fast a quench leaves far more dangling bonds than a real film has, and the composition may really crystallise or unmix. VASP then calculated the cells in r²SCAN+rVV10 at one k-point, without spin. A cell counts as relaxed if no force is over 0.15 eV/Å. A learned potential proposes how the ions follow a strain or a field, and directions in which it slides are pinned. That can leave one cell's modulus a fifth too high. The moduli are Voigt's averages, an upper bound. Neighbours are counted within 0.4 Å of the sum of their covalent radii but not across four-membered rings, and their means are over the atoms other than hydrogen. The mean bond length averages each kind of bond's median, and leaves out bonds to hydrogen. The formation energy is from the elements' crystals and molecules, whose runs had their own cutoff and k-meshes, with no correction. The electrons' responses are plain r²SCAN's. The spectrum is of independent electrons on a finer mesh, with the empty bands raised by HSE06's shift. The index is at 633 nm, from ε∞ in a finite field, with that spectrum's dispersion. A defect's absorption can pull a cell's index below √ε∞.", "check_against_measurements": {"summary": "Against measurements on deposited films, at their measured densities, this method's mean error, and its root-mean-square error in a change, were: Young's modulus 15% high and 31% (9 cases, and 4 with no value); index 31% high and 76% (10 cases, and 7 with no value); dielectric constant κ 4% low and 23% (13 cases, and 1 with no value). Over amorphous materials of all sorts, they were 1% high and 2% for 50 bond lengths, and 1% high and 13% for 53 coordination numbers. The index did no better than predicting no change. No formation energy or thermal conductivity was compared.", "properties": {"Young's modulus": {"bar": "missed, with an error in a change of 31%, against a bar of 22% and 143% for predicting no change", "least_change_taken_as_resolved": "37%"}, "dielectric constant κ": {"bar": "missed, with an error in a change of 23%, against a bar of 15% and 40% for predicting no change", "least_change_taken_as_resolved": "27%"}, "mean bond length": {"bar": "missed, with an error in a change of 2.7% among films, against a bar of 2% and 22% for predicting no change", "least_change_taken_as_resolved": "4%"}, "mean coordination number": {"bar": "missed, with an error in a change of 13% (15% among films), against a bar of 10% and 69% for predicting no change", "least_change_taken_as_resolved": "17%"}}, "failed": {"refractive index": "an error in a change of 76%, against a bar of 3.5% and 18% for predicting no change"}}, "atoms_in_the_cell": {"C": 52, "H": 24, "Si": 43}, "density_g_per_cm3": 2.317, "youngs_modulus_gpa": 180.35, "mean_coordination": 3.916, "mean_bond_length_angstrom": 1.879, "formation_energy_ev_per_atom": 0.104, "pressure_gpa": -1.005, "bulk_modulus_gpa": 98.565, "shear_modulus_gpa": 75.458, "hse06_gap_between_levels_at_gamma_ev": 0.419, "failures": ["It gave no response to a field. Its gap in r²SCAN is under 0.25 eV, which is too narrow for a finite field."], "structure_from_the_learned_potential": {"cubic_cell_side_angstrom": 10.998, "positions_angstrom": {"C": [[0.395, 4.482, 10.567], [2.503, 0.146, 6.245], [5.097, 5.912, 5.78], [9.431, 3.855, 8.12], [6.735, 8.04, 6.57], [2.429, 8.969, 4.493], [0.181, 4.28, 5.621], [4.116, 2.633, 7.503], [5.547, 3.569, 4.138], [3.417, 0.981, 3.21], [9.02, 1.126, 9.126], [8.432, 6.444, 4.47], [3.569, 8.18, 7.057], [0.286, 5.49, 2.589], [5.061, 10.267, 5.0], [2.743, 5.754, 4.747], [3.418, 3.385, 6.422], [4.35, 8.609, 10.242], [0.401, 10.432, 8.043], [10.56, 10.204, 3.688], [8.949, 0.419, 1.819], [2.477, 6.08, 8.806], [2.649, 6.362, 0.572], [7.451, 9.0, 3.311], [8.727, 3.014, 3.842], [10.369, 6.635, 7.208], [10.272, 1.353, 6.081], [0.365, 2.31, 1.628], [6.064, 0.08, 10.646], [6.699, 2.711, 9.388], [2.464, 5.463, 7.618], [0.545, 7.691, 10.048], [6.496, 5.086, 8.154], [9.544, 8.095, 1.674], [6.805, 10.873, 7.721], [1.381, 8.529, 1.731], [6.247, 0.984, 2.717], [7.294, 2.646, 6.582], [9.058, 9.199, 5.952], [9.695, 2.019, 10.196], [3.669, 0.38, 1.794], [5.209, 0.788, 5.455], [8.077, 5.417, 5.524], [1.224, 2.519, 8.164], [9.003, 8.926, 8.89], [0.566, 9.075, 7.294], [10.947, 10.48, 10.832], [1.804, 8.559, 9.851], [7.904, 0.384, 4.688], [0.104, 7.397, 4.419], [5.278, 10.484, 7.84], [3.03, 0.401, 9.543]], "H": [[5.323, 8.176, 10.48], [5.05, 2.425, 0.774], [3.743, 10.286, 1.859], [2.545, 1.632, 3.223], [0.368, 2.081, 2.703], [1.403, 2.23, 1.292], [5.233, 6.493, 4.855], [8.95, 2.698, 10.642], [6.056, 2.941, 10.242], [8.169, 4.938, 10.398], [3.496, 5.68, 0.557], [9.375, 4.138, 1.34], [8.479, 8.575, 9.782], [7.009, 8.28, 2.621], [8.68, 7.743, 1.101], [10.968, 0.09, 3.192], [8.917, 3.827, 3.136], [5.8, 5.536, 8.875], [5.686, 4.059, 3.167], [4.489, 7.477, 3.235], [3.18, 3.158, 10.092], [0.436, 6.345, 7.233], [6.575, 10.202, 0.063], [2.839, 0.571, 1.12]], "Si": [[8.052, 1.37, 3.087], [5.152, 9.08, 6.592], [10.871, 4.127, 1.27], [1.509, 10.395, 9.65], [2.838, 8.233, 0.368], [0.884, 5.604, 4.406], [7.909, 9.266, 7.422], [7.167, 0.909, 9.333], [9.854, 6.752, 3.154], [5.932, 3.259, 7.812], [7.365, 3.692, 5.023], [4.191, 4.451, 5.118], [6.663, 6.151, 6.658], [4.591, 10.411, 9.609], [10.84, 3.292, 9.339], [3.095, 7.314, 3.761], [7.861, 4.235, 9.136], [9.653, 5.041, 6.69], [2.901, 2.166, 9.023], [1.683, 3.86, 6.91], [5.038, 1.777, 3.885], [6.512, 10.455, 3.819], [10.266, 1.01, 0.711], [3.223, 7.841, 8.882], [4.137, 0.782, 6.952], [1.68, 6.696, 2.063], [3.432, 6.446, 6.371], [8.993, 2.175, 7.444], [9.05, 9.72, 2.512], [0.901, 0.933, 7.077], [3.27, 10.633, 4.536], [10.213, 2.824, 4.985], [10.972, 8.695, 0.567], [6.899, 0.932, 6.114], [5.334, 1.003, 1.12], [2.185, 9.246, 6.39], [9.95, 10.524, 9.213], [9.547, 10.774, 5.167], [1.357, 5.931, 10.27], [0.875, 8.895, 3.533], [10.5, 8.099, 6.038], [7.846, 8.145, 4.946], [10.538, 7.894, 8.52]]}}, "structure_relaxed_by_dft": {"cubic_cell_side_angstrom": 10.998, "positions_angstrom": {"C": [[0.433, 4.446, 10.579], [2.466, 0.132, 6.234], [5.125, 5.928, 5.82], [9.458, 3.845, 8.117], [6.721, 8.069, 6.575], [2.419, 8.956, 4.496], [0.211, 4.266, 5.613], [4.163, 2.697, 7.423], [5.542, 3.574, 4.119], [3.391, 0.97, 3.197], [9.015, 1.125, 9.119], [8.471, 6.469, 4.493], [3.571, 8.188, 7.074], [0.274, 5.492, 2.584], [5.031, 10.285, 5.018], [2.771, 5.761, 4.751], [3.456, 3.412, 6.434], [4.353, 8.613, 10.263], [0.389, 10.425, 8.04], [10.531, 10.199, 3.684], [8.935, 0.425, 1.826], [2.473, 6.071, 8.812], [2.661, 6.361, 0.583], [7.414, 8.989, 3.314], [8.73, 3.025, 3.832], [10.398, 6.63, 7.194], [10.266, 1.347, 6.06], [0.33, 2.304, 1.67], [6.078, 0.084, 10.653], [6.695, 2.709, 9.377], [2.502, 5.444, 7.613], [0.53, 7.672, 10.069], [6.535, 5.1, 8.174], [9.529, 8.094, 1.663], [6.804, 10.885, 7.719], [1.37, 8.538, 1.732], [6.226, 0.998, 2.717], [7.315, 2.661, 6.559], [9.05, 9.21, 5.959], [9.705, 2.018, 10.174], [3.673, 0.336, 1.797], [5.182, 0.829, 5.479], [8.094, 5.447, 5.521], [1.225, 2.49, 8.147], [9.003, 8.902, 8.887], [0.577, 9.043, 7.306], [10.925, 10.475, 10.825], [1.809, 8.566, 9.861], [7.878, 0.38, 4.68], [0.079, 7.391, 4.421], [5.27, 10.492, 7.865], [3.026, 0.386, 9.538]], "H": [[5.337, 8.201, 10.515], [5.02, 2.419, 0.742], [3.788, 10.242, 1.901], [2.507, 1.614, 3.182], [0.296, 2.05, 2.745], [1.385, 2.229, 1.369], [5.255, 6.525, 4.897], [8.967, 2.709, 10.631], [6.037, 2.971, 10.214], [8.236, 4.918, 10.424], [3.502, 5.667, 0.601], [9.35, 4.168, 1.331], [8.49, 8.558, 9.795], [6.993, 8.245, 2.629], [8.661, 7.751, 1.08], [10.947, 0.08, 3.172], [8.935, 3.824, 3.106], [5.828, 5.514, 8.913], [5.655, 4.03, 3.121], [4.51, 7.5, 3.271], [3.28, 3.209, 9.95], [0.476, 6.372, 7.19], [6.579, 10.189, 0.06], [2.83, 0.48, 1.117]], "Si": [[8.024, 1.38, 3.104], [5.136, 9.106, 6.595], [10.855, 4.123, 1.276], [1.485, 10.386, 9.64], [2.826, 8.234, 0.379], [0.9, 5.611, 4.401], [7.905, 9.275, 7.435], [7.166, 0.906, 9.33], [9.875, 6.751, 3.105], [5.994, 3.286, 7.782], [7.369, 3.704, 5.001], [4.232, 4.518, 5.086], [6.683, 6.188, 6.691], [4.601, 10.407, 9.63], [10.872, 3.278, 9.34], [3.1, 7.324, 3.747], [7.892, 4.218, 9.162], [9.699, 5.033, 6.7], [2.874, 2.12, 9.009], [1.66, 3.846, 6.915], [5.009, 1.78, 3.883], [6.465, 10.453, 3.816], [10.267, 1.003, 0.701], [3.221, 7.839, 8.901], [4.087, 0.742, 6.965], [1.678, 6.703, 2.064], [3.456, 6.459, 6.396], [8.989, 2.183, 7.433], [9.031, 9.706, 2.522], [0.874, 0.913, 7.059], [3.245, 10.626, 4.531], [10.212, 2.828, 4.978], [10.963, 8.696, 0.557], [6.883, 0.943, 6.11], [5.318, 1.0, 1.113], [2.182, 9.222, 6.4], [9.933, 10.511, 9.208], [9.531, 10.78, 5.161], [1.364, 5.927, 10.283], [0.874, 8.904, 3.522], [10.492, 8.111, 6.045], [7.832, 8.201, 4.97], [10.571, 7.889, 8.522]]}}, "run_times": ["melt and quenches on learned NEPs in LAMMPS, and an anneal on PET-MAD-S 1.6, 6 runs (113 to 120 atoms): 4,534 to 6,328 s each on 4 vCPUs (AMD EPYC).", "r²SCAN+rVV10 relaxation in VASP, 6 runs (113 to 120 atoms): 356 to 915 s each on 16 vCPUs (AMD EPYC, Intel Xeon).", "r²SCAN response to a field in VASP, with no result, 3 runs: 85 to 101 s each on 16 vCPUs (AMD EPYC, Intel Xeon).", "r²SCAN+rVV10 elastic constants in VASP, 6 runs (113 to 120 atoms): 791 to 1,585 s each on 16 vCPUs (AMD EPYC, Intel Xeon).", "HSE06 levels in VASP, 4 runs (119 to 120 atoms): 122 to 997 s each on 16 vCPUs (AMD EPYC).", "r²SCAN optical spectrum in VASP, 4 runs (119 to 120 atoms): 503 to 1,990 s each on 16 vCPUs (AMD EPYC, Intel Xeon).", "r²SCAN response to a field in VASP (119 atoms): 1,242 s on 16 vCPUs (AMD EPYC).", "r²SCAN+rVV10 force constants in VASP (119 atoms): 1,493 s on 16 vCPUs (AMD EPYC)."]}